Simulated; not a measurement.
{"formula": "BaLa2NiO5", "space_group": "Immm", "property": "Bader charges", "method": {"name": "r²SCAN+U (U = 2.4 eV on Ni), with Bader's analysis of the density", "program": "our DFT code", "known_error": "In our tests on over 100 crystals, our DFT code's and VASP's mean charges of an element differed by 0.01 e in the median, and by about 0.3 e at most, in perchlorates, where our DFT code's match a calculation with all the electrons."}, "notes": ["A Bader charge is not an oxidation state: in a salt it's usually smaller, and in an alloy it also counts how the atoms share the space.", "Our own script averages the atoms' charges, and gives any maximum of the density on a bond between two like atoms of a non-metal or metalloid to those atoms.", "The remaining notes are on the crystal's structure and ground state.", "In our tests on oxides of divalent Mn or Ni, the gap in r²SCAN with a U was mostly too narrow, by up to 1.8 eV.", "r²SCAN+U can choose the wrong magnetic order, or give one to a crystal that really has none."], "values": {"mean_charges_e": {"Ba": 1.57, "La": 2.05, "Ni": 1.24, "O": -1.38}, "mean_basin_volumes_Å3": {"Ba": 24.6, "La": 18.2, "Ni": 9.0, "O": 13.8}}, "structure": {"cell": {"a": 3.888, "b": 6.038, "c": 11.851}, "sites": [["Ba", "2a", 0, 0, 0], ["La", "4j", 0.5, 0, 0.2979], ["Ni", "2c", 0.5, 0.5, 0], ["O", "2d", 0.5, 0, 0.5], ["O", "8l", 0, 0.2422, 0.3584]], "relaxed_in": "r²SCAN+U (U = 2.4 eV on Ni)", "starting_structure": "a calculated one from the Open Quantum Materials Database"}, "ground_state": {"method": "r²SCAN+U", "program": "our DFT code", "energy_above_hull_meV_per_atom": 0, "magnetic_order": "antiferromagnetic"}, "run_times": {"this_property": ["Our DFT code, r²SCAN+U single point with Bader charges (18 atoms, 160 k-points, spin-polarised): 28 s on 16 vCPUs (AMD EPYC)."]}}